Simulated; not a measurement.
{"formula": "Rb6CuSi2O8", "space_group": "P-1", "property": "relaxed structure and formation energy", "method": {"name": "r²SCAN", "program": "dft", "known_error": "On oxides and halides in our tests, it missed measured formation enthalpies by 0.07 eV per atom and volumes by 1% on average. Its competing phases and elements may have used any of our builds. Put on one zero, their energies agreed within 0.13 meV per atom in nine of ten, but about one magnetic run in fifty ended in another state."}, "notes": ["A learned potential took the relaxation's first steps, and DFT finished it. No distortion of lower symmetry was looked for, except any that an order of spins or orbitals brings, so the crystal may be unstable against one.", "The hull is built from a list of measured and predicted phases of these elements, in the same method. Most of those were relaxed by a learned potential and then loosely by DFT, which in a few left the potential's cell as it was.", "In our tests the cohesive energies of 22 transition metals missed by 0.4 eV per atom on average, and a compound carries its elements' errors in proportion.", "A label such as Rb1 counts that element's sites, in the structure's order.", "The formation energy is relative to bcc Rb, fcc Cu, diamond Si and O₂ molecules.", "Our list of phases has no other structure of this formula, so none was compared.", "Its gap is called direct or indirect in the zone of the magnetic cell, which is twice as large as the crystal's primitive cell and folds its bands.", "r²SCAN can choose the wrong magnetic order, or give one to a crystal that really has none."], "caution": "Some of these results are doubtful; see the notes after them.", "structure": {"cell": {"a": 6.458, "b": 6.906, "c": 7.756, "alpha": 84.72, "beta": 87.31, "gamma": 69.81}, "sites": [["Rb", "2i", 0.2002, 0.1979, 0.5214], ["Rb", "2i", 0.2756, 0.3071, 0.0481], ["Rb", "2i", 0.3443, 0.6691, 0.3349], ["Cu", "1a", 0, 0, 0], ["Si", "2i", 0.2168, 0.7478, 0.7717], ["O", "2i", 0.01, 0.0415, 0.2461], ["O", "2i", 0.171, 0.547, 0.7116], ["O", "2i", 0.2439, 0.7364, 0.9861], ["O", "2i", 0.4277, 0.7826, 0.6691]], "relaxed_in": "r²SCAN", "before_relaxation": {"source": "a guess, made by putting other elements into another crystal's structure, and relaxing or resizing it with learned potentials", "space_group": "P-1", "cell": {"a": 6.484, "b": 6.941, "c": 7.76, "alpha": 84.59, "beta": 86.86, "gamma": 69.4}, "sites": [["Rb", "2i", 0.197, 0.2006, 0.523], ["Rb", "2i", 0.2729, 0.3096, 0.0513], ["Rb", "2i", 0.3489, 0.6737, 0.3325], ["Cu", "1a", 0, 0, 0], ["Si", "2i", 0.2195, 0.7483, 0.7705], ["O", "2i", 0.0078, 0.0409, 0.2465], ["O", "2i", 0.1733, 0.549, 0.7109], ["O", "2i", 0.2463, 0.736, 0.9848], ["O", "2i", 0.4299, 0.7825, 0.6674]]}}, "values": {"formation_energy_eV_per_atom": -2.15, "energy_above_hull_meV_per_atom": 0, "cohesive_energy_eV_per_atom": 4.53, "band_gap_eV": 1.68, "gap_is_direct": true, "least_direct_gap_eV": 1.68, "density_g_per_cm3": 3.91, "volume_Å3_per_atom": 19.02, "magnetic_order": "antiferromagnetic", "kind_of_order_is_decided_in_this_method": true, "net_moment_μB_per_formula_unit": 0.0, "dimensions_of_bonding": 3, "is_polar": false, "nearest_neighbours_Å": {"Si–O": 1.62, "Cu–O": 1.96, "Rb–O": 2.77}, "neighbours": {"Rb1 and Rb3": "6 O at 2.77 to 3.22 Å", "Rb2": "6 O at 2.86 to 3.26 Å and 1 Cu at 3.26 Å [1 more O at 3.49 Å]", "Cu": "4 O at 1.96 Å [CuO₄ square, angles 80 to 100°]", "Si": "4 O (1 at 1.62, 1 at 1.63 and 2 at 1.67 Å) [SiO₄ tetrahedron, angles 97 to 112°]", "O1": "1 Si at 1.67 Å, 1 Cu at 1.96 Å (Si–O–Cu 91°) and 4 Rb at 2.78 to 3.17 Å", "O2": "1 Si at 1.63 Å and 6 Rb at 2.89 to 3.26 Å", "O3": "1 Si at 1.67 Å, 1 Cu at 1.96 Å (Si–O–Cu 91°) and 3 Rb (1 at 2.77, 1 at 2.90 and 1 at 3.01 Å)", "O4": "1 Si at 1.62 Å and 5 Rb at 2.80 to 2.96 Å"}, "shortest_distances_of_other_pairs_Å": {"Cu–Si": 2.6, "Rb–Si": 3.4, "Rb–Rb": 3.47}, "lowest_mixture_of_other_formulas": [{"formula": "Rb6Si2O7", "space_group": "P2_1/c", "share_of_atoms": 0.882, "formation_energy_eV_per_atom": -2.319, "structure_is_from": "the Materials Project"}, {"formula": "CuO", "space_group": "C2/c", "share_of_atoms": 0.118, "formation_energy_eV_per_atom": -0.771, "structure_is_from": "the Materials Project"}], "energy_above_that_mixture_meV_per_atom": -13}, "notes_on_the_results": {"notes": ["Through its 4 O, Cu shares edges with 2 Si. Through its 4 O, Si shares an edge with 1 Cu. That count leaves out Rb.", "The relaxed crystal is itself among the listed phases, one built by analogy with a form of K₆CuSi₂O₈.", "Without a U, the gap in r²SCAN of a compound with moments on an open d shell can be several times too narrow."]}, "run_times": {"relaxation_and_ground_state": ["The learned potential PET-MAD, first guess at the structure, which DFT may not use (17 atoms): 13 s on 4 vCPUs (Intel Xeon).", "r²SCAN single point, 16 runs (spin-polarised): from 5 s (17 atoms, 40 k-points, light settings) to 33 s (34 atoms, 72 k-points) on 16 vCPUs, summing to 3.2 min.", "r²SCAN single point (17 atoms, 36 k-points, light settings): 11 s on 4 vCPUs (Intel Xeon).", "r²SCAN relaxation (17 atoms, 36 k-points, spin-polarised, 5 steps): 11 s on 16 vCPUs (AMD EPYC).", "r²SCAN single point with band energies, 2 runs (34 atoms, 72 k-points, spin-polarised): 58 s (bands at 76 k-points) and 60 s (bands at 53 k-points) on 16 vCPUs (AMD EPYC).", "Together these used 88 vCPU-minutes."]}}